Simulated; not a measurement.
{"formula": "TaNi15Sb4", "space_group": "P4/mmm", "property": "Bader charges", "method": {"name": "r²SCAN, with Bader's analysis of the density", "program": "our DFT code", "known_error": "In our tests on over 100 crystals, our DFT code's and VASP's mean charges of an element differed by 0.01 e in the median, and by about 0.3 e at most, in perchlorates, where our DFT code's match a calculation with all the electrons."}, "notes": ["Sites are numbered by element in the order of the structure's list, and are given only where an element's atoms differ by 0.05 e or more.", "A Bader charge is not an oxidation state: in a salt it's usually smaller, and in an alloy it also counts how the atoms share the space.", "Our own script averages the atoms' charges, and gives any maximum of the density on a bond between two like atoms of a non-metal or metalloid to those atoms.", "Electrons between the atoms, as in an electride, count as an atom's unless the density has a maximum there.", "The values leave out spin–orbit coupling."], "caution": "The crystal's structure or ground state is in some doubt; see the notes after the results.", "values": {"mean_charges_e": {"Ta": 1.36, "Ni": -0.16, "Sb": 0.27}, "charges_of_unlike_sites_e": {"Ni1": -0.37, "Ni2": -0.1, "Ni3": -0.11, "Ni4": -0.1, "Ni5": -0.27, "Ni6": -0.09, "Sb1": 0.24, "Sb2": 0.3}, "mean_basin_volumes_Å3": {"Ta": 12.4, "Ni": 11.5, "Sb": 16.4}}, "structure": {"cell": {"a": 3.68, "c": 18.449}, "sites": [["Ta", "1a", 0, 0, 0], ["Ni", "1c", 0.5, 0.5, 0], ["Ni", "2e", 0, 0.5, 0.5], ["Ni", "2h", 0.5, 0.5, 0.1973], ["Ni", "2h", 0.5, 0.5, 0.3995], ["Ni", "4i", 0, 0.5, 0.0954], ["Ni", "4i", 0, 0.5, 0.2987], ["Sb", "2g", 0, 0, 0.199], ["Sb", "2g", 0, 0, 0.3994]], "relaxed_in": "r²SCAN", "starting_structure": "a calculated one from the Alexandria database"}, "ground_state": {"method": "r²SCAN", "program": "our DFT code", "energy_above_hull_meV_per_atom": 36, "magnetic_order": "ferromagnetic", "kind_of_order_is_decided_in_this_method": false}, "notes_on_the_results": {"notes": ["The remaining notes are on the crystal's structure and ground state.", "The magnetic order is undecided, since the lowest states are too close to rank with confidence. DFT often gives a metal weak moments that the real one lacks, so this one's may not be real."]}, "run_times": {"this_property": ["Our DFT code, r²SCAN single point with Bader charges (20 atoms, 900 k-points, spin-polarised): 5.3 min on 16 vCPUs (Intel Xeon)."]}}